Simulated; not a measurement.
{"formula": "Fe2CuZn", "space_group": "Cmm2", "property": "relaxed structure and formation energy", "method": {"name": "r²SCAN", "program": "dft", "known_error": "On magnetic metals in our tests, it missed measured formation enthalpies by 0.08 eV per atom and volumes by 2% on average. Its competing phases and elements may have used any of our builds. Put on one zero, their energies agreed within 0.13 meV per atom in nine of ten, but about one magnetic run in fifty ended in another state."}, "notes": ["A learned potential took the relaxation's first steps, and DFT finished it. No distortion of lower symmetry was looked for, except any that an order of spins or orbitals brings, so the crystal may be unstable against one.", "The hull is built from a list of measured and predicted phases of these elements, in the same method. Most of those were relaxed by a learned potential and then loosely by DFT, which in a few left the potential's cell as it was.", "In our tests the cohesive energies of 22 transition metals missed by 0.4 eV per atom on average, and a compound carries its elements' errors in proportion.", "The states at the Fermi level are averaged over about 0.1 eV.", "A label such as Fe1 counts that element's sites, in the structure's order.", "The formation energy is relative to ferromagnetic bcc Fe, fcc Cu and hcp Zn.", "Our list of phases has no other structure of this formula, so none was compared.", "r²SCAN puts the magnetic metals Cr, Fe and Co too low in energy beside many of their compounds, so one that has been made can seem unstable, most of all where that element is among its competing phases. In our tests, the formation energies of CoSb, Co₂P, Zr₂Co, HfCo₂, FeGe, FeSi and Cr₃Si lay about 0.1 to 0.2 eV per atom above measured ones, but those of Pt's alloys with Cr or Fe (CrPt₃, FePt, FePt₃ and Fe₃Pt) lay about as far below.", "r²SCAN can give a metal moments that are too large, or that the real one lacks, and can choose the wrong order."], "caution": "Some of these results are doubtful; see the notes after them.", "structure": {"cell": {"a": 3.108, "b": 3.941, "c": 7.954}, "sites": [["Fe", "2a", 0, 0, 0], ["Fe", "2b", 0, 0.5, 0.2437], ["Cu", "2a", 0, 0, 0.492], ["Zn", "2b", 0, 0.5, 0.7422]], "relaxed_in": "r²SCAN", "before_relaxation": {"source": "a calculated one from the Alexandria database", "space_group": "Cmm2", "cell": {"a": 3.009, "b": 4.044, "c": 8.142}, "sites": [["Fe", "2a", 0, 0, 0], ["Fe", "2b", 0, 0.5, 0.2393], ["Cu", "2a", 0, 0, 0.4873], ["Zn", "2b", 0, 0.5, 0.7436]]}}, "values": {"formation_energy_eV_per_atom": 0.012, "energy_above_hull_meV_per_atom": 67, "cohesive_energy_eV_per_atom": 3.66, "band_gap_eV": 0.0, "states_at_fermi_level_per_eV_per_atom": 0.39, "unenhanced_sommerfeld_coefficient_mJ_per_K2_per_mol_of_atoms": 0.91, "density_g_per_cm3": 8.2, "volume_Å3_per_atom": 12.18, "magnetic_order": "antiferromagnetic", "kind_of_order_is_decided_in_this_method": false, "net_moment_μB_per_formula_unit": 0.0, "dimensions_of_bonding": 3, "is_polar": true, "nearest_neighbours_Å": {"Fe–Fe": 2.48, "Cu–Cu": 2.51, "Zn–Zn": 2.51}, "neighbours": {"Fe1": "8 Fe (2 at 2.48, 4 at 2.51 and 2 at 2.76 Å) and 4 Zn (2 at 2.57 and 2 at 2.84 Å)", "Fe2": "8 Fe (2 at 2.48, 4 at 2.51 and 2 at 2.76 Å) and 4 Cu (2 at 2.51 and 2 at 2.79 Å)", "Cu": "4 Cu at 2.51 Å, 4 Fe (2 at 2.51 and 2 at 2.79 Å) and 4 Zn (2 at 2.52 and 2 at 2.80 Å)", "Zn": "4 Zn at 2.51 Å, 4 Cu (2 at 2.52 and 2 at 2.80 Å) and 4 Fe (2 at 2.57 and 2 at 2.84 Å)"}, "lowest_mixture_of_other_formulas": [{"formula": "Fe", "share_of_atoms": 0.5}, {"formula": "Cu5Zn8", "space_group": "I-43m", "share_of_atoms": 0.342, "formation_energy_eV_per_atom": -0.126, "structure_is_from": "the Materials Project"}, {"formula": "Cu3Zn", "space_group": "Pm-3m", "share_of_atoms": 0.158, "formation_energy_eV_per_atom": -0.076, "structure_is_by_analogy": true}], "energy_above_that_mixture_meV_per_atom": 67}, "notes_on_the_results": {"notes": ["The magnetic order is undecided, since the lowest states are too close to rank with confidence."]}, "run_times": {"relaxation_and_ground_state": ["The learned potential PET-OMat, first guess at the structure, which DFT may not use (4 atoms): 11 s on 4 vCPUs (AMD EPYC).", "r²SCAN single point, 14 runs: from 11 s (4 atoms, 768 k-points, spin-polarised, light settings) to 79 s (8 atoms, 392 k-points, spin-polarised, light settings) on 4 vCPUs, summing to 7.1 min.", "r²SCAN single point, 8 runs (spin-polarised): from 9 s (8 atoms, 1,125 k-points) to 49 s (16 atoms, 192 k-points, light settings) on 16 vCPUs, summing to 2.7 min.", "r²SCAN relaxation, 6 runs (spin-polarised): from 11 s (8 atoms, 392 k-points, 4 steps) to 48 s (4 atoms, 4,410 k-points, 7 steps) on 16 vCPUs, summing to 2.9 min.", "r²SCAN single point with band energies (8 atoms, 2,304 k-points, bands at 438 k-points, spin-polarised): 36 s on 16 vCPUs (AMD EPYC).", "Together these used 2.1 vCPU-hours."]}}